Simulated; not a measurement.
{"formula": "Fe3(BO3)2", "space_group": "Pnnm", "property": "lattice thermal conductivity", "of": {"temperature_K": 300}, "method": {"name": "the phonons' Boltzmann equation with three-phonon, four-phonon and isotope scattering but none by spins, and wave-like tunnelling between branches, on forces from r²SCAN+U", "program": "The DFT code, phono3py 4.13 and FourPhonon 1.3, with our own scripts for the force constants", "known_error": "In our test of r²SCAN near 300 K on 44 crystals that are bonded in three dimensions, it lay typically 13% above single crystals' measured values and 50% above polycrystals', and one in ten was off by a factor of 2. None of those was a metal or a magnet, or held hydrogen."}, "notes": ["The crystal is taken as perfectly ordered, and any mixing of its elements on one kind of site, as in a solid solution, would usually lower the conductivity, and greatly if their masses differ widely.", "The conductivity is a mean over directions, for the perfect lattice as it is at 0 K, whether or not that survives to this temperature.", "The force constants were fitted to the forces in 64 randomly displaced supercells, with Born charges found by perturbation theory with PBEsol+U, on the crystal as relaxed in that, with a U of 3.5 eV on Fe.", "The forces are those of the antiferromagnetic state that was calculated, at 0 K. Heat that the spins carry is left out, and so is their scattering of phonons. That scattering would lower the lattice's part, above all where the spins are disordered. In our test at 300 K, MnF₂, MnO and MnTe, and NiO and Fe₂O₃ with a U, came out at 0.7 to 1.4 times their measured conductivities, but Cr₂O₃ at 3.4 times.", "The strongest bonds set the cubic forces' share, which says little of a loosely held atom.", "The carriers' medians are weighted by the heat that each mode carries, and that of the free path needn't be the product of the other two. These medians follow whichever modes still carry the heat, so more scattering can raise them.", "Branches are counted from the lowest at each wavevector.", "The phonons' mesh has 315 wavevectors, and a listed mode's share of the heat is that of all its equivalent wavevectors together. The modes nearest Γ also stand for the longer waves that the mesh misses, so their shares, and those of the lowest frequencies, depend on the mesh.", "Tunnelling between branches is in the conductivity, and is left out of the shares of the heat and of the medians.", "An element's sites are numbered in the order in which the structure lists them.", "The heat capacity and the diffusivity too are the vibrations' alone.", "Wavevectors q are in the reciprocal axes of the conventional cell.", "The remaining notes are on the crystal's structure and ground state.", "In our tests on oxides, the gap in r²SCAN with a U missed measured ones by 0.5 eV on average, and was about as often too wide as too narrow.", "r²SCAN+U can choose the wrong magnetic order, or give one to a crystal that really has none."], "caution": "Some of these results are doubtful; see the notes after them.", "structure": {"cell": {"a": 4.598, "b": 5.542, "c": 8.591}, "sites": [["Fe", "2a", 0, 0, 0], ["Fe", "4f", 0, 0.5, 0.189], ["B", "4g", 0.4581, 0.2582, 0], ["O", "4g", 0.2496, 0.6926, 0], ["O", "8h", 0.1953, 0.7195, 0.363]], "relaxed_in": "r²SCAN+U (U = 2.5 eV on Fe)", "starting_structure": "a calculated one from the Open Quantum Materials Database"}, "values": {"conductivity_W_per_m_K": 4.6, "conductivity_by_axis_W_per_m_K": {"a": 5.2, "b": 4.5, "c": 4.2}, "isotopically_pure_conductivity_W_per_m_K": 4.7, "conductivity_in_100_nm_grains_W_per_m_K": 3.5, "conductivity_by_axis_within_one_100_nm_grain_W_per_m_K": {"a": 4.0, "b": 3.6, "c": 2.9}, "frequency_below_which_heat_is_carried_in_100_nm_grains_cm-1": {"50%": 89, "90%": 247}, "percent_of_heat_by_the_lowest_three_branches_in_100_nm_grains": 59, "lattice_thermal_diffusivity_mm2_per_s": 1.6, "isochoric_heat_capacity_MJ_per_m3_K": 2.81, "heat_carriers": {"median_free_path_nm": 18, "median_speed_km_per_s": 3.4, "median_lifetime_ps": 5.0, "percent_of_heat_capacity_that_carries_half_the_heat": 0.77}, "frequency_below_which_heat_is_carried_cm-1": {"50%": 76, "90%": 214}, "percent_of_heat_by_frequency_cm-1": {"0 to 50": 20, "50 to 100": 47, "100 to 150": 13, "150 to 200": 9, "200 to 250": 4, "250 to 300": 2, "300 to 350": 1, "over 350": 4}, "percent_of_heat_by_branch": {"1": 16, "2": 28, "3": 25, "4": 4, "5": 4, "6": 1, "7 to 66": 22}, "modes_that_carry_the_most_heat": [{"branch": 3, "at": "q = (0, 0, 1/5)", "equivalent_wavevectors": 2, "frequency_cm-1": 56, "speed_km_per_s": 6.9, "lifetime_ps": 24, "percent_of_heat": 5.8}, {"branch": 3, "at": "q = (1/9, 0, 0)", "equivalent_wavevectors": 2, "frequency_cm-1": 62, "speed_km_per_s": 7.5, "lifetime_ps": 14, "percent_of_heat": 4.3}, {"branch": 2, "at": "q = (1/9, 0, 1/5)", "equivalent_wavevectors": 4, "frequency_cm-1": 46, "speed_km_per_s": 3.9, "lifetime_ps": 31, "percent_of_heat": 4.2}, {"branch": 3, "at": "q = (0, 1/7, 0)", "equivalent_wavevectors": 2, "frequency_cm-1": 61, "speed_km_per_s": 6.9, "lifetime_ps": 13, "percent_of_heat": 3.6}, {"branch": 2, "at": "q = (0, 1/7, 1/5)", "equivalent_wavevectors": 4, "frequency_cm-1": 45, "speed_km_per_s": 3.7, "lifetime_ps": 23, "percent_of_heat": 2.9}, {"branch": 3, "at": "q = (1/9, 0, 1/5)", "equivalent_wavevectors": 4, "frequency_cm-1": 79, "speed_km_per_s": 6.7, "lifetime_ps": 6.8, "percent_of_heat": 2.7}, {"branch": 2, "at": "q = (1/9, 1/7, 0)", "equivalent_wavevectors": 4, "frequency_cm-1": 47, "speed_km_per_s": 3.9, "lifetime_ps": 19, "percent_of_heat": 2.7}, {"branch": 2, "at": "q = (1/9, 1/7, 1/5)", "equivalent_wavevectors": 8, "frequency_cm-1": 53, "speed_km_per_s": 3.6, "lifetime_ps": 12, "percent_of_heat": 2.6}], "heat_capacity_weighted_anharmonic_linewidth_percent_of_frequency": 2.8, "cubic_forces_at_classical_thermal_displacements_percent_of_harmonic": 15, "four_phonon_percent_of_heat_carrying_phonons_scattering": 6, "tunnelling_percent_of_conductivity": 11}, "ground_state": {"method": "r²SCAN+U", "program": "dft", "energy_above_hull_meV_per_atom": 5, "magnetic_order": "antiferromagnetic"}, "notes_on_the_results": {"notes": ["Those differ slightly, which adds to the error of any difference between the runs, and can by itself fail a check.", "The conductivity would be 5% higher without four-phonon scattering, and unchanged in the relaxation-time approximation.", "Our own correction for the longest sound waves, which phono3py's mesh samples poorly, gives 15% of the conductivity.", "The grains' walls are taken to scatter every phonon. The conductivity in grains includes 0.50 W/(m K) of tunnelling, which was calculated again with the walls' scattering added to the modes' widths. The values by axis within one grain include tunnelling.", "Tunnelling isn't calculated again for the mean values without four-phonon scattering and with one isotope of each element, but is held at 0.50 W/(m K).", "By the fitted force constants, the lowest optical mode at Γ is 115 cm⁻¹, moving the atoms mostly along b, with 54% of its kinetic energy on Fe (34% on Fe1 and 20% on Fe2) and 38% on O (21% on O2 and 17% on O1); and the lowest mode of the waves that double the cell, at q = (0, 0, 1/2), is 59 cm⁻¹, moving the atoms mostly along b, with 65% of its kinetic energy on Fe (46% on Fe2 and 19% on Fe1) and 29% on O (19% on O2 and 11% on O1). A mode can be low because its atoms are heavy, so these shares needn't show which atom is held most loosely.", "A separate calculation of its harmonic spectrum, by frozen waves, found no imaginary mode at its own wavevectors.", "The remaining notes are on the crystal's structure and ground state.", "The lowest calculated mixture of competing phases rests on the fitted energy of Fe, with which that metal's compounds are usually off by 0.1 eV for each of its atoms, and seldom by over 0.3. Alloys and other metal-rich compounds of Fe are left out in r²SCAN+U, and one of them might lower the mixture."]}, "run_times": {"this_property": ["Drawing of randomly displaced supercells: 3 s on 4 vCPUs (AMD EPYC).", "r²SCAN+U single point, 67 runs (spin-polarised): from 32 s (66 atoms, 2×2×2 k-mesh) to 11 min (110 atoms, 4 k-points) on 16 vCPUs, summing to 2.9 h.", "r²SCAN+U single point, with its SCF unconverged (88 atoms, 2×2×2 k-mesh, spin-polarised): 5.2 min on 16 vCPUs (AMD EPYC).", "r²SCAN+U single point (88 atoms, 2×2×2 k-mesh, spin-polarised): 26 min on 32 vCPUs (Intel Xeon).", "PBEsol+U single point, 4 runs (22 atoms, spin-polarised): from 11 s (24 k-points, light settings) to 56 s (48 k-points) on 4 vCPUs (Intel Xeon), summing to 2.1 min.", "PBEsol+U single point (22 atoms, 180 k-points, spin-polarised): 34 s on 16 vCPUs (Intel Xeon).", "PBEsol+U search for the lowest filling of the orbitals, 2 runs (22 atoms, 18 k-points, spin-polarised, light settings): 38 to 83 s each on 4 vCPUs (Intel Xeon).", "PBEsol+U relaxation (22 atoms, 48 k-points, spin-polarised, 7 steps): 11 s on 16 vCPUs (AMD EPYC).", "PBEsol+U single point with band energies, 2 runs (22 atoms, 180 k-points, spin-polarised): 22 s (bands at 27 k-points) and 87 s (bands at 99 k-points) on 16 vCPUs (Intel Xeon).", "PBEsol+U DFPT permittivity and Born charges with their ground state (22 atoms, 90 k-points, 144-point k-mesh for the field's response in a reduced basis, spin-polarised): 2.6 min on 16 vCPUs (AMD EPYC).", "phono3py and FourPhonon, phonon Boltzmann transport with three-phonon scattering and randomly sampled four-phonon processes, after a fit of force constants to given forces (22 atoms, 315 three-phonon q-points): 7.4 min on 16 vCPUs (AMD EPYC).", "Together these used 65 vCPU-hours."]}}